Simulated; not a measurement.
{"formula": "BaPd2S4", "space_group": "P2_1/m", "property": "self-trapping of a carrier as a small polaron", "of": {"carrier": "hole"}, "method": {"name": "r²SCAN supercell at one k-point, searched from several distortions in PBEsol, with the carrier's self-interaction avoided by taking its energy from an orbital of the distorted, neutral cell and its forces from a run with a twentieth of it, and corrected for the cell's size", "program": "VASP 6.6.1, with our DFT code for the permittivities, and pydefect 0.10.1 for the correction", "known_error": "In 34 cases in oxides and halides, of which only three were free holes, it agreed with measurement on whether a carrier traps itself."}, "notes": ["Only a few of the crystal's bonds and sites were distorted, so a trap elsewhere isn't ruled out."], "structure": {"cell": {"a": 6.753, "b": 6.82, "c": 7.269, "beta": 110.05}, "sites": [["Ba", "2e", 0.285, 0.25, 0.4945], ["Pd", "2a", 0, 0, 0], ["Pd", "2e", 0.517, 0.25, 0.0109], ["S", "2e", 0.0263, 0.25, 0.7876], ["S", "2e", 0.7964, 0.25, 0.5094], ["S", "4f", 0.3675, 0.0046, 0.1443]], "relaxed_in": "r²SCAN", "starting_structure": "a calculated one from the Materials Project"}, "values": {"trapping_energy_eV": 0.0}, "ground_state": {"method": "r²SCAN", "program": "our DFT code", "energy_above_hull_meV_per_atom": 0, "magnetic_order": "none"}, "notes_on_the_results": {"notes": ["The supercell has 56 atoms, and its images lie 10.5 Å apart. In that cell, at one mean-value k-point, away from Γ, VASP relaxed six starting distortions with PBEsol, in which none bound the hole, and then the likeliest of them with r²SCAN. In r²SCAN, at that k-point, the undistorted cell's highest filled orbital is 57% on Pd and 42% on S, counting only what lies within spheres about the atoms.", "No self-trapped hole was found. Held on and around one S (one with 1 Ba, 2 Pd and 1 S neighbours), it costs 0.14 eV more than a free hole at the valence-band top, and is on the verge of spreading out. So the trapping energy is given as 0. A large polaron, wider than the cell, isn't ruled out.", "A starting distortion around a single atom was calculated for Pd and S, and for no other element. A lower state may have been missed, since the starting structures covered one of the three sites of S. Much of the valence-band top lies on Pd.", "The remaining notes are on the crystal's structure and ground state.", "At its size, the gap in r²SCAN is typically 20 to 40% too narrow, by our tests, and can be under half the real one."]}, "run_times": {"this_property": ["Our DFT code, r²SCAN single point (14 atoms, 36 k-points): 8 s on 4 vCPUs (AMD EPYC).", "Our DFT code, r²SCAN DFPT Γ-point phonons, permittivity and Born charges with their ground state (14 atoms, 72 k-points, further k-points of its own for the field's response): 58 s on 16 vCPUs (AMD EPYC).", "pydefect, finite-size charge corrections: 2 s on 4 vCPUs (AMD EPYC)."]}}